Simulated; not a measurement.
{"formula": "AuSn3Te4", "space_group": "R3m", "property": "orbital make-up of the electronic states", "method": {"name": "r²SCAN+rVV10, with Löwdin's projections of the states", "program": "our DFT code", "known_error": "In our tests on 61 crystals, our DFT code and VASP agreed within 0.05 eV on a centre and 1 point on a share nine times in ten, but another choice of orbitals often changes a share by 10 to 60% of itself, and typically moves a centre by 0.1 eV, or by 0.3 for an early metal's d and 0.7 for a metal's p."}, "notes": ["Our DFT code projects the states on free atoms' orbitals, made orthogonal by Löwdin's method, and our own script averages over energy, so counts and shares are approximate.", "A shell's centre is the mean energy of the middle 80% of its filled states, over all its element's atoms, and its marks are the means around their 10% and 90% points. Its count includes its share of the bonds, so a formally empty shell has one too.", "Energies are from the Fermi level, and states are counted down to −12 eV, or −17 for Sn 5s, Sn 5p, Te 5s and Te 5p. A shell may have gaps between its marks, so its centre is a mean and needn't be a level. Weight in a distant band can pull a mark far out, and the centre too.", "Densities of states are of both spins, and are converged to about 5%, except beside narrow peaks and in dips. Those at the Fermi level are averaged over about 0.1 eV, so beside a steep edge they take in its tail.", "The rest of the states lies in shells that aren't named, such as most elements' outer s, or in no orbital, as between the atoms. Most metals' empty p shells aren't projected on, so their neighbours' counts and shares take in part of that weight.", "These states are calculated without spin–orbit coupling, which would split Au 5d, Sn 5p and Te 5p."], "values": {"filled_shells": {"Au 5d": {"electrons_per_atom": 9.7, "centre_eV": -4.02, "lower_mark_eV": -5.1, "upper_mark_eV": -2.0}, "Sn 5s": {"electrons_per_atom": 1.8, "centre_eV": -6.27, "lower_mark_eV": -9.5, "upper_mark_eV": -1.0}, "Sn 5p": {"electrons_per_atom": 2.0, "centre_eV": null, "lower_mark_eV": null, "upper_mark_eV": -1.1}, "Te 5s": {"electrons_per_atom": 1.8, "centre_eV": -11.44, "lower_mark_eV": -12.3, "upper_mark_eV": -7.0}, "Te 5p": {"electrons_per_atom": 4.3, "centre_eV": -2.95, "lower_mark_eV": -6.3, "upper_mark_eV": -0.7}}, "states_at_the_fermi_level_per_eV_per_atom": 0.37, "mean_states_per_eV_per_atom_in_ranges_from_the_fermi_level": {"−1.5 to 0 eV": 0.54, "−0.3 to 0 eV": 0.57, "0 to 0.3 eV": 0.26, "0 to 1.5 eV": 0.18}, "shares_at_the_fermi_level_percent": {"Te 5p": 60, "Sn 5s": 17, "Sn 5p": 9, "Au 5d": 8, "Te 5s": 1, "the rest": 5}, "states_at_the_fermi_level_per_eV_per_atom_of_its_element": {"Au 5d": 0.24, "Sn 5s": 0.17, "Sn 5p": 0.091, "Te 5s": 0.008, "Te 5p": 0.44}}, "structure": {"cell": {"a": 4.353, "c": 45.352}, "sites": [["Au", "3a", 0, 0, 0], ["Sn", "3a", 0, 0, 0.1807], ["Sn", "3a", 0, 0, 0.5988], ["Sn", "3a", 0, 0, 0.7612], ["Te", "3a", 0, 0, 0.059], ["Te", "3a", 0, 0, 0.3083], ["Te", "3a", 0, 0, 0.4769], ["Te", "3a", 0, 0, 0.8936]], "relaxed_in": "r²SCAN+rVV10", "starting_structure": "a calculated one from the Alexandria database"}, "ground_state": {"method": "r²SCAN+rVV10", "program": "our DFT code", "energy_above_hull_meV_per_atom": 47, "magnetic_order": "none"}, "notes_on_the_results": {"notes": ["Part of Sn 5p lies far down, among the s bands, which pull its lower mark down to −10.8 eV, and can pull its centre too, which comes out at −3.78 eV, so neither is given as a value.", "Within 1.5 eV of the Fermi level the density of states, per eV and atom and averaged over about 0.1 eV, is highest (0.68) at −1.30 eV. Unaveraged, it is under 0.002, as in a gap or a very light band, from about +0.68 to +0.98 eV."]}, "run_times": {"this_property": ["Our DFT code, r²SCAN+rVV10 single point with density of states (8 atoms, 10×10×10 k-mesh, 18×18×18 k-mesh for the density of states): 2.0 min on 16 vCPUs (AMD EPYC)."]}}